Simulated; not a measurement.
{"formula": "Zr2TiAs2", "space_group": "P4/mbm", "property": "orbital make-up of the electronic states", "method": {"name": "r²SCAN, with Löwdin's projections of the states", "program": "our DFT code", "known_error": "In our tests on 61 crystals, our DFT code and VASP agreed within 0.05 eV on a centre and 1 point on a share nine times in ten, but another choice of orbitals often changes a share by 10 to 60% of itself, and typically moves a centre by 0.1 eV, or by 0.3 for an early metal's d and 0.7 for a metal's p."}, "notes": ["Our DFT code projects the states on free atoms' orbitals, made orthogonal by Löwdin's method, and our own script averages over energy, so counts and shares are approximate.", "A shell's centre is the mean energy of the middle 80% of its filled states, over all its element's atoms, and its marks are the means around their 10% and 90% points. Its count includes its share of the bonds, so a formally empty shell has one too.", "Energies are from the Fermi level, and states are counted down to −17 eV. A shell may have gaps between its marks, so its centre is a mean and needn't be a level. Weight in a distant band can pull a mark far out, and the centre too.", "Densities of states are of both spins, and are converged to about 5%, except beside narrow peaks and in dips. Those at the Fermi level are averaged over about 0.1 eV, so beside a steep edge they take in its tail.", "The rest of the states lies in shells that aren't named, such as most elements' outer s, or in no orbital, as between the atoms. Most metals' empty p shells aren't projected on, so their neighbours' counts and shares take in part of that weight."], "values": {"filled_shells": {"Zr 4d": {"electrons_per_atom": 3.3, "centre_eV": -2.7, "lower_mark_eV": -7.6, "upper_mark_eV": -0.6}, "Ti 3d": {"electrons_per_atom": 2.9, "centre_eV": -1.6, "lower_mark_eV": -4.8, "upper_mark_eV": -0.4}, "As 4s": {"electrons_per_atom": 1.5, "centre_eV": -12.26, "lower_mark_eV": -13.2, "upper_mark_eV": -10.2}, "As 4p": {"electrons_per_atom": 3.7, "centre_eV": -4.42, "lower_mark_eV": -6.1, "upper_mark_eV": -2.4}}, "states_at_the_fermi_level_per_eV_per_atom": 0.36, "mean_states_per_eV_per_atom_in_ranges_from_the_fermi_level": {"−1.5 to 0 eV": 0.57, "−0.3 to 0 eV": 0.29, "0 to 0.3 eV": 0.76, "0 to 1.5 eV": 0.8}, "shares_at_the_fermi_level_percent": {"Ti 3d": 48, "Zr 4d": 38, "As 4p": 7, "As 4s": 1, "the rest": 5}, "states_at_the_fermi_level_per_eV_per_atom_of_its_element": {"Zr 4d": 0.34, "Ti 3d": 0.88, "As 4s": 0.008, "As 4p": 0.066}}, "structure": {"cell": {"a": 7.013, "c": 3.731}, "sites": [["Zr", "4g", 0.1594, 0.6594, 0], ["Ti", "2b", 0, 0, 0.5], ["As", "4h", 0.3538, 0.8538, 0.5]], "relaxed_in": "r²SCAN", "starting_structure": "a calculated one from the Alexandria database"}, "ground_state": {"method": "r²SCAN", "program": "our DFT code", "energy_above_hull_meV_per_atom": 109, "magnetic_order": "none"}, "notes_on_the_results": {"notes": ["Within 1.5 eV of the Fermi level the density of states, per eV and atom and averaged over about 0.1 eV, is highest (1.30) at −0.90 eV. It stays above half of that from −1.03 to −0.53 eV. Within 1.5 eV of the Fermi level it is lowest (0.20) at −1.30 eV."]}, "run_times": {"this_property": ["Our DFT code, r²SCAN single point with density of states (10 atoms, 250 k-points, 1,800-point k-mesh for the density of states): 30 s on 16 vCPUs (Intel Xeon)."]}}